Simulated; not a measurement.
{"formula": "ZrSiO4", "space_group": "I4_1/amd", "property": "the electronic and static permittivities, Born charges and optical vibrations at Γ", "method": {"name": "the dielectric response, starting from the crystal as relaxed in PBE", "program": "our DFT code", "run_in": "PBE", "as_run": ["Our DFT code calculated the response to a field and the vibrations at Γ by perturbation theory in PBE, for the relaxed crystal."], "by_quantity": ["birefringence: PBE, of the electrons alone, at long wavelengths; in size", "refractive index: PBE, of the electrons alone, at long wavelengths"], "in_general": "Perturbation theory gives the electronic permittivity and, except in most magnets, the Born charges. Where it can't take the ground state's functional, another stands in. Harmonic vibrations give the ions' part. Against measurements, r²SCAN's electronic permittivity was typically 5% off (HSE06's 2%), at worst 31% high or 66% low, and the top frequency 3%. Across 120 crystals, r²SCAN's static permittivity was typically 4% off below 20, and 21% above. Our DFT code gives the electrons' response and force constants. A repeat uses VASP. Our own scripts take slopes where runs give only forces or Berry phases, impose symmetry and sum rules, find the modes, and apply Gonze and Lee's formulas."}, "notes": ["Our DFT code calculated the response to a field and the vibrations at Γ by perturbation theory in PBE, for the relaxed crystal."], "structure": {"origin_choice": 2, "cell": {"a": 6.678, "c": 6.024}, "sites": [["Zr", "4a", 0, 0.75, 0.125], ["Si", "4b", 0, 0.25, 0.375], ["O", "16h", 0, 0.0662, 0.1947]], "relaxed_in": "PBE", "starting_structure": "a measured one from the Crystallography Open Database"}, "values": {"electronic_permittivity": 4.17, "static_permittivity": 13.6, "refractive_index": 2.042, "birefringence": 0.06, "lowest_optical_vibration_at_Γ_in_cm⁻¹": 139, "highest_vibration_at_Γ_without_the_longitudinal_shift_in_cm⁻¹": 966, "highest_vibration_at_Γ_with_the_longitudinal_shift_in_cm⁻¹": 1051}, "notes_on_the_results": {"notes": ["Electronic permittivity ε∞, with the ions held: 4.09 in the plane of a and b and 4.33 along c, with a mean of 4.17. Well below the gap and above the vibrations, the mean gives a refractive index of 2.042, and the birefringence is 0.060, with the higher index for a field along c.", "Born charges in e, as means over directions: Zr +5.19, Si +3.63 (principal values +3.21, +3.21 and +4.47), O −2.20 (principal values −3.27, −2.21 and −1.13).", "Static permittivity, with the ions free and the cell held: 14.0 in the plane of a and b and 12.8 along c, with a mean of 13.6. Of the 9.43 that the ions add to the mean, 5.14 comes from the vibration at 255 cm⁻¹ (kinetic energy 48% Zr and 45% O), 2.38 from that at 313 cm⁻¹ (56% O and 43% Zr) and 0.95 from that at 824 cm⁻¹ (62% O and 38% Si). The polar vibrations' mean frequency, weighted by what each adds and taken over inverse squares, is 294 cm⁻¹.", "Optical vibrations at Γ, without the longitudinal shift, run from 139 to 966 cm⁻¹, and number 33. The lowest one's kinetic energy is 100% O, and the highest one's 64% O and 35% Si. With the field that a long polar wave brings, the highest frequency in any direction is 1051 cm⁻¹, and that vibration's kinetic energy is 53% O and 47% Si."]}, "run_times": {"this_calculation": ["Our DFT code, PBE DFPT Γ-point phonons, permittivity and Born charges with their ground state (12 atoms, 4×4×4 k-mesh, 4×4×4 k-mesh for the field's response in a reduced basis): 59 s on 4 vCPUs (AMD EPYC)."]}}